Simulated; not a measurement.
{"formula": "Hf2Ti3In3", "space_group": "Immm", "property": "a calculation that gave no result", "of": {"calculation": "magnetocrystalline anisotropy", "settings": {"functional": "r2SCAN", "self-consistent": false}}, "method": {"name": "magnetocrystalline anisotropy, for the crystal as relaxed in r²SCAN", "program": "dft"}, "notes": ["The remaining notes are on the crystal's structure and ground state.", "r²SCAN can give a metal moments that are too large, or that the real one lacks, and can choose the wrong order."], "structure": {"cell": {"a": 4.301, "b": 4.225, "c": 17.641}, "sites": [["Hf", "4i", 0, 0, 0.2459], ["Ti", "2a", 0, 0, 0], ["Ti", "4j", 0.5, 0, 0.3803], ["In", "2c", 0.5, 0.5, 0], ["In", "4j", 0.5, 0, 0.1243]], "relaxed_in": "r²SCAN", "starting_structure": "a calculated one from the Alexandria database"}, "ground_state": {"method": "r²SCAN", "program": "dft", "energy_above_hull_meV_per_atom": 13, "magnetic_order": "antiferromagnetic"}, "notes_on_the_results": {"notes": ["The anisotropy is not settled, since the spins' response to spin–orbit coupling could not be solved."]}, "run_times": {"this_calculation": ["r²SCAN single point with force-theorem magnetic anisotropy, stopped by an error (16 atoms, 144 k-points, spin-polarised): 1.8 min on 16 vCPUs (AMD EPYC)."]}}